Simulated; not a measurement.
{"formula": "Mg2HfTa3N6", "space_group": "C2/m", "property": "optical response and colour of a metal", "method": {"name": "r²SCAN", "program": "dft", "known_error": "In our tests on 21 metals, its reflectance near 633 nm missed the measured one by 4 percentage points in the median, but by 19 to 28 in copper, TiN and AuAl₂, and in an earlier test by 38 in VN."}, "notes": ["The spectrum is that of independent particles, without local fields or spin–orbit coupling. The free electrons' damping isn't calculated, but taken as 0.1 eV. The transitions between bands are smeared by 0.1 eV, and their lifetimes, which would smooth peaks and dips, are left out.", "The lowest plasmon is taken as the first energy at which ε₁ rises through zero with an ε₂ under 2, or under 5 if that zero is sharp. The strongest peak of energy loss can lie far higher. Over 8 eV ε₁ often grazes zero, so the plasmon can be many eV wide, and another zero could have counted. Its energy hasn't been tested against measurement."], "values": {"unscreened_plasma_energy_of_free_electrons_eV": 3.84, "least_unscreened_plasma_energy_over_polarisations_eV": 2.68, "polarisation_of_plasmon_and_onset": "in the direction in which the crystal conducts best", "lowest_plasmon_eV": 22.9, "interband_onset_eV": null, "reflectance_percent": {"450 nm": 37, "550 nm": 54, "633 nm": 53, "650 nm": 53}, "permittivity_at_633_nm": {"ε1": -4.5, "ε2": 12}, "interband_ε2": {"0.5 eV": 8.0, "0.75 eV": 21, "1 eV": 30, "1.25 eV": 22, "1.5 eV": 21, "2 eV": 11, "3 eV": 7.7, "5 eV": 3.3}, "plasmonic_quality_−ε1/ε2_at_633_nm": 0.37, "colour_CIELAB": {"L*": 77, "a*": -4, "b*": 16, "C*": 16}, "sunlight_absorbed_by_an_opaque_piece_percent": 49, "daylight_through_a_10_nm_film_percent": 44, "width_of_hyperbolic_range_eV": 0.85, "absorption_of_a_small_sphere_in_water_um2_per_um3": {"400 to 700 nm": 23, "700 to 1350 nm": 6.0}, "mean_interband_ε2_from_800_to_2500_nm": 22}, "structure": {"cell": {"a": 5.312, "b": 9.213, "c": 5.467, "beta": 108.57}, "sites": [["Mg", "4g", 0, 0.3346, 0], ["Hf", "2a", 0, 0, 0], ["Ta", "2d", 0, 0.5, 0.5], ["Ta", "4h", 0, 0.1812, 0.5], ["N", "4i", 0.2486, 0, 0.7371], ["N", "8j", 0.2494, 0.1684, 0.2431]], "relaxed_in": "r²SCAN", "starting_structure": "a calculated one from the Alexandria database"}, "ground_state": {"method": "r²SCAN", "program": "dft", "energy_above_hull_meV_per_atom": 110, "magnetic_order": "none"}, "notes_on_the_results": {"notes": ["A reflectance is a flat surface's at normal incidence, and the colour is that of its mirror reflection in daylight. They and ε are means over polarisations. The film is free-standing, and the sunlight is AM1.5G. The sphere is far smaller than the wavelength, and a value for a range is a mean over photon energy.", "The crystal is so anisotropic that the film is calculated from the whole tensor of ε, and not from its mean. The film's value is the daylight that passes through flat grains which are much wider than the wavelength, averaged over all their orientations, for unpolarised light that falls face on. A single crystal 10 nm thick would pass 28 to 61%, depending on its orientation. A film whose grains are far smaller than its thickness would pass 43%, by Bruggeman's effective medium. We haven't tested either model of the grains against a measured film, and grains of a size between them can give a value outside both.", "The free electrons' plasma energy is 3.84 eV (4.7 perpendicular to the bc plane, 3.9 along b and 2.7 along c). The plasmon is given for light polarised in the direction in which the crystal conducts best. That polarisation's ε₁ first rises through zero at 0.67 eV, but with an ε₂ of 24 that is too damped to count as a plasmon. The lowest zero that is sharp, or has little loss, is the plasmon at 22.90 eV.", "Up to 8 eV, the mean ε₂ of the transitions between bands has local peaks of 34 at 0.9 eV and 9.1 at 3.2 eV. For light polarised in the direction in which the crystal conducts best, the ε₂ of the transitions between bands is already over 1 at 0.3 eV, the lowest energy that is looked at, so no onset is given. A clear window, in which it stays under 1 just above the plasmon, is looked for only where the plasmon lies under 5 eV.", "At 633 nm, by axis, ε is −10 + 26i along b, −10 + 7.7i along a and 7.0 + 2.6i perpendicular to the ab plane. Depending on the polarisation, the reflectance runs from 22 to 72%, a contrast of 49 points by the unrounded values.", "Between 0.5 and 5 eV, a small sphere of it in water absorbs with its most prominent peak at 3.80 eV, where its cross-section for each volume is 41 μm² per μm³ and ε is 0.39 + 4.3i for the polarisation that absorbs most. The sphere's plasmon needs ε₁ near −3.5 and a small ε₂.", "From 1.61 eV to 2.46 eV the crystal is hyperbolic: ε₁ is negative for one polarisation and positive for another, and in both larger in size than ε₂. The loss matters least at 2.12 eV, where ε is −7.7 + 5.6i at 3° from a and 8.3 + 2.4i nearly perpendicular to the ab plane. Its lower end is set by the positive ε₁, and just beyond it ε is 4.3 + 4.3i nearly perpendicular to the ab plane. Its upper end is set by the negative ε₁, and just beyond it ε is −7.9 + 7.9i along b."]}, "run_times": {"this_property": ["r²SCAN single point with independent-particle optics (12 atoms, 8×8×8 k-mesh, 121 bands, k·p interpolation between the k-points): 48 s on 16 vCPUs (Intel Xeon)."]}}